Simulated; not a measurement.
{"formula": "Zr3Ni2Ru", "space_group": "P4/mmm", "property": "Bader charges", "method": {"name": "r²SCAN, with Bader's analysis of the density", "program": "our DFT code", "known_error": "In our tests on over 100 crystals, our DFT code's and VASP's mean charges of an element differed by 0.01 e in the median, and by about 0.3 e at most, in perchlorates, where our DFT code's match a calculation with all the electrons."}, "notes": ["Sites are numbered by element in the order of the structure's list, and are given only where an element's atoms differ by 0.05 e or more.", "A Bader charge is not an oxidation state: in a salt it's usually smaller, and in an alloy it also counts how the atoms share the space.", "Our own script averages the atoms' charges, and gives any maximum of the density on a bond between two like atoms of a non-metal or metalloid to those atoms.", "Electrons between the atoms, as in an electride, count as an atom's unless the density has a maximum there."], "structure": {"cell": {"a": 3.2, "c": 9.772}, "sites": [["Zr", "1a", 0, 0, 0], ["Zr", "2g", 0, 0, 0.3301], ["Ni", "2h", 0.5, 0.5, 0.1748], ["Ru", "1d", 0.5, 0.5, 0.5]], "relaxed_in": "r²SCAN", "starting_structure": "a calculated one from the Alexandria database"}, "values": {"mean_charges_e": {"Zr": 1.43, "Ni": -1.35, "Ru": -1.57}, "charges_of_unlike_sites_e": {"Zr1": 1.35, "Zr2": 1.46}, "mean_basin_volumes_Å3": {"Zr": 14.1, "Ni": 18.3, "Ru": 21.3}}, "ground_state": {"method": "r²SCAN", "program": "our DFT code", "energy_above_hull_meV_per_atom": 102, "magnetic_order": "none"}, "run_times": {"this_property": ["Our DFT code, r²SCAN single point with Bader charges (6 atoms, 864 k-points): 36 s on 4 vCPUs (Intel Xeon)."]}}